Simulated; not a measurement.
{"formula": "RbUOCl4", "space_group": "C2/m", "property": "altermagnetism and spin splitting", "method": {"name": "r²SCAN+rVV10", "program": "dft", "known_error": "Its classing of a given order agreed with a second analysis for all 137 antiferromagnets in our tests, so it is as sure as the calculated order and structure."}, "notes": ["The values leave out spin–orbit coupling.", "The remaining notes are on the crystal's structure and ground state.", "A partly filled 5f shell has several states in r²SCAN, and a calculation can end in one that is up to 0.1 eV per atom above the lowest, with another gap and another ranking of the magnetic orders.", "The moments on uranium are the spins alone, without the orbital moment, which opposes the spin and is usually as large or larger. The real moments on uranium, and their order, may be quite different, or they may vanish.", "r²SCAN puts the filled 5f levels of uranium too high and the empty ones too low, so the real gap may be much wider than r²SCAN's, as it was by 1.5 to 2 eV in our tests of three dioxides.", "With spin–orbit coupling a gap in r²SCAN+rVV10 is usually too narrow, so it needn't be nearer the real one than the gap without.", "r²SCAN+rVV10 can choose the wrong magnetic order, or give one to a crystal that really has none."], "caution": "The crystal's structure or ground state is in some doubt; see the notes after the results.", "structure": {"cell": {"a": 12.193, "b": 4.123, "c": 7.844, "beta": 109.39}, "sites": [["Rb", "2a", 0, 0, 0], ["U", "2d", 0, 0.5, 0.5], ["O", "2c", 0, 0, 0.5], ["Cl", "4i", 0.3454, 0, 0.1812], ["Cl", "4i", 0.3519, 0, 0.6691]], "relaxed_in": "r²SCAN+rVV10", "starting_structure": "a guess, made by putting other elements into another crystal's structure, and relaxing or resizing it with learned potentials"}, "values": {"is_altermagnet": false, "largest_spin_moment_within_a_sphere_μB": 0.92}, "ground_state": {"method": "r²SCAN+rVV10", "program": "dft", "energy_above_hull_meV_per_atom": 0, "magnetic_order": "antiferromagnetic"}, "notes_on_the_results": {"notes": ["In the calculated order, spins are opposed in all of the U–U pairs at 4.12 Å. The real crystal's pattern can be another.", "It isn't an altermagnet, since a translation takes one spin's atoms to the other's, which makes the two spins' bands the same at every k-point. None of the orders that were searched is one.", "The remaining notes are on the crystal's structure and ground state.", "The crystal's strongest bonds, judged by their lengths, formed layers before its relaxation, and now form a three-dimensional network."]}}